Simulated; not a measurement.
{"formula": "K2VSe3", "space_group": "P-1", "property": "magnetic ordering temperature, exchange couplings and magnons", "method": {"name": "r²SCAN linear response, with a classical Monte Carlo", "program": "The DFT code and UppASD 6.0.2", "known_error": "On insulators it came within a fifth of the measured ordering temperature for 10 of 16 in our first test, but within a quarter for only 3 of 11 in a second, where it gave 0.5 to 5 times the measured one."}, "notes": ["The spins are turned slightly, with all the electrons free to relax, and the energy is mapped on E = −Σ J e·e over pairs of unit vectors, so a positive J favours parallel spins.", "The response is on a k-mesh of 50 points, with 252 empty bands and a smearing of 0.05 eV.", "The Curie–Weiss temperature is much rougher than an ordering temperature, and can have the wrong sign where couplings compete.", "A coupling's neighbours are the number of such pairs that an atom of its first site has, on average.", "With the same couplings, quantum spins S would have mean-field and Curie–Weiss temperatures (S + 1)/S times as large as these classical ones.", "The remaining notes are on the crystal's structure and ground state.", "Without a U, the gap in r²SCAN+rVV10 of a compound with moments on an open d shell can be several times too narrow.", "r²SCAN+rVV10 can choose the wrong magnetic order, or give one to a crystal that really has none."], "caution": "Some of these results are doubtful; see the notes after them.", "structure": {"cell": {"a": 6.907, "b": 7.275, "c": 8.442, "alpha": 73.62, "beta": 69.58, "gamma": 67.15}, "sites": [["K", "2i", 0.0879, 0.1886, 0.1395], ["K", "2i", 0.3556, 0.5471, 0.3106], ["V", "2i", 0.373, 0.0521, 0.6718], ["Se", "2i", 0.151, 0.3691, 0.722], ["Se", "2i", 0.2743, 0.9336, 0.4866], ["Se", "2i", 0.3889, 0.8196, 0.9153]], "relaxed_in": "r²SCAN+rVV10", "starting_structure": "a calculated one from the Open Quantum Materials Database"}, "values": {"neel_temperature_K": null, "mean_field_temperature_K": null, "curie_weiss_temperature_K": -311, "model_keeps_the_order": true, "magnon_bandwidth_meV": null, "mean_spins_within_spheres_μB": {"V": 0.51}, "chief_couplings": [{"pair": "V–V", "distance_Å": 2.95, "neighbours": 1, "spins": "opposed", "J_meV": -76.9}, {"pair": "V–V", "distance_Å": 6.91, "neighbours": 2, "spins": "parallel", "J_meV": -0.46}, {"pair": "V–V", "distance_Å": 7.28, "neighbours": 2, "spins": "parallel", "J_meV": -0.17}, {"pair": "V–V", "distance_Å": 7.91, "neighbours": 1, "spins": "opposed", "J_meV": -0.8}, {"pair": "V–V", "distance_Å": 8.44, "neighbours": 2, "spins": "opposed", "J_meV": -0.15}]}, "ground_state": {"method": "r²SCAN+rVV10", "program": "dft", "energy_above_hull_meV_per_atom": 11, "magnetic_order": "antiferromagnetic"}, "notes_on_the_results": {"notes": ["In this calculation it is an insulator.", "All of one atom's couplings add up to: V +77.5 meV. In such a sum each counts as positive where it favours this order. The model fades them out between 7 and 14 Å, and each sum is of the faded ones, though the chief couplings are given whole. In the model, parallel spins lie 79 meV per spin above this order, with the structure held.", "This order isn't quite stable in the model, but cooling it in UppASD finds nothing that is lower by a thousandth of its energy.", "In a classical Monte Carlo (UppASD) it is disordered even at a twenty-fifth of the 300 K of mean field, so no ordering temperature or magnons are given. Its couplings of over a twentieth of the strongest join the spins only into small groups."]}, "run_times": {"this_property": ["r²SCAN single point (24 atoms, 30 k-points, spin-polarised, light settings): 29 s on 16 vCPUs (Intel Xeon).", "r²SCAN single point with exchange couplings (24 atoms, 50 k-points, spin-polarised): 19 min on 32 vCPUs (Intel Xeon).", "UppASD, classical Heisenberg Monte Carlo temperature scan with the model's ground state and spin waves (4 spins and 126 couplings per cell, supercells of some thousands of spins): 12 s on 16 vCPUs (Intel Xeon).", "Together these used 10 vCPU-hours."]}}